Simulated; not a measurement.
{"formula": "Ag4CuF5", "space_group": "I4/m", "property": "relaxed structure and formation energy", "method": {"name": "r²SCAN", "program": "dft", "known_error": "On oxides and halides in our tests, it missed measured formation enthalpies by 0.07 eV per atom and volumes by 1% on average. Its competing phases and elements may have used any of our builds. Put on one zero, their energies agreed within 0.13 meV per atom in nine of ten, but about one magnetic run in fifty ended in another state."}, "notes": ["The hull is built from a list of measured and predicted phases of these elements, in the same method. Most of those were relaxed by a learned potential and then loosely by DFT, which in a few left the potential's cell as it was.", "In our tests the cohesive energies of 22 transition metals missed by 0.4 eV per atom on average, and a compound carries its elements' errors in proportion.", "The states at the Fermi level are averaged over about 0.1 eV.", "A label such as F1 counts that element's sites, in the structure's order.", "The formation energy is relative to fcc Ag, fcc Cu and F₂ molecules.", "Our list of phases has no other structure of this formula, so none was compared.", "Without a U, r²SCAN can turn an insulating oxide or halide with moments into a metal.", "r²SCAN can give a metal moments that are too large, or that the real one lacks, and can choose the wrong order."], "caution": "Some of these results are doubtful; see the notes after them.", "structure": {"cell": {"a": 8.691, "c": 3.724}, "sites": [["Ag", "8h", 0.1421, 0.405, 0], ["Cu", "2a", 0, 0, 0], ["F", "2b", 0, 0, 0.5], ["F", "8h", 0.1338, 0.8049, 0]], "relaxed_in": "r²SCAN", "before_relaxation": {"source": "a calculated one from the Open Quantum Materials Database", "space_group": "I4/m", "cell": {"a": 8.574, "c": 3.757}, "sites": [["Ag", "8h", 0.1426, 0.4063, 0], ["Cu", "2a", 0, 0, 0], ["F", "2b", 0, 0, 0.5], ["F", "8h", 0.1332, 0.8037, 0]]}}, "values": {"formation_energy_eV_per_atom": -1.267, "energy_above_hull_meV_per_atom": 12, "cohesive_energy_eV_per_atom": 3.24, "band_gap_eV": 0.0, "states_at_fermi_level_per_eV_per_atom": 0.16, "unenhanced_sommerfeld_coefficient_mJ_per_K2_per_mol_of_atoms": 0.38, "density_g_per_cm3": 6.97, "volume_Å3_per_atom": 14.06, "magnetic_order": "antiferromagnetic", "kind_of_order_is_decided_in_this_method": true, "net_moment_μB_per_formula_unit": 0.0, "dimensions_of_bonding": 3, "is_polar": false, "nearest_neighbours_Å": {"Cu–F": 1.86, "Ag–F": 2.36}, "neighbours": {"Ag": "3 F (2 at 2.36 and 1 at 2.40 Å) and 5 Ag (4 at 2.81 and 1 at 2.97 Å)", "Cu": "6 F (2 at 1.86 and 4 at 2.06 Å) [CuF₆ octahedron, uneven bonds]", "F1": "2 Cu at 1.86 Å (180° apart)", "F2": "1 Cu at 2.06 Å and 3 Ag (2 at 2.36 and 1 at 2.40 Å)"}, "shortest_distances_of_other_pairs_Å": {"Ag–Cu": 3.72, "Cu–Cu": 3.72}, "lowest_mixture_of_other_formulas": [{"formula": "Ag2CuF4", "space_group": "P2_1/c", "share_of_atoms": 0.7, "formation_energy_eV_per_atom": -1.465, "structure_is_from": "our own calculations"}, {"formula": "Ag2F", "space_group": "P-3m1", "share_of_atoms": 0.3, "formation_energy_eV_per_atom": -0.847, "structure_is_from": "the Materials Project"}], "energy_above_that_mixture_meV_per_atom": 12}, "notes_on_the_results": {"notes": ["A learned potential took the relaxation's first steps, and DFT finished it. Its relaxation looked for no distortion of lower symmetry, except any that an order of spins or orbitals brings. A separate calculation of its harmonic phonons, in the same method, gave an imaginary mode. That may mean that the crystal would distort at 0 K, but in a metal or a magnet it can also be only an error of that calculation. These values are for the structure as given.", "Through its 3 F, Ag shares edges with 2 Ag, and corners with 2 Ag (Ag–F–Ag 104°) and 3 Cu. Through its 6 F, Cu shares corners with 12 Ag and 2 Cu (Cu–F–Cu 180°).", "The relaxed crystal is itself among the listed phases, one from OQMD.", "In its magnetic order, a distortion strains the crystal by up to 2.8% and shifts atoms by up to 0.04 Å, which is averaged out in the structure that is given. Before that averaging, Cu has 6 F (2 at 1.86, 2 at 1.96 and 2 at 2.15 Å).", "It has no gap, as the valence and conduction bands overlap, by at least 0.33 eV."]}, "run_times": {"relaxation_and_ground_state": ["The learned potential PET-MAD, first guess at the structure, which DFT may not use (10 atoms): 9 s on 4 vCPUs (Intel Xeon).", "r²SCAN single point, 7 runs (10 atoms): from 9 s (180 k-points, light settings) to 37 s (180 k-points, spin-polarised, light settings) on 4 vCPUs (AMD EPYC), summing to 2.3 min.", "r²SCAN single point, 12 runs (spin-polarised): from 6 s (20 atoms, 90 k-points, light settings) to 78 s (20 atoms, 324 k-points) on 16 vCPUs (AMD EPYC), summing to 5.7 min.", "r²SCAN relaxation, 3 runs (spin-polarised): from 15 s (10 atoms, 320 k-points, 6 steps) to 2.9 min (20 atoms, 324 k-points, 9 steps) on 16 vCPUs (AMD EPYC), summing to 4.8 min.", "r²SCAN single point with band energies, 4 runs (20 atoms, 324 k-points, spin-polarised): from 42 s (bands at 15 k-points) to 76 s (bands at 240 k-points) on 16 vCPUs (AMD EPYC), summing to 4.1 min.", "Together these used 4.1 vCPU-hours."]}}